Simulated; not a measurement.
{"formula": "Tl5PuSe4", "space_group": "C2/m", "property": "magnetic ground state among collinear orders", "method": {"name": "r²SCAN+rVV10", "program": "dft", "known_error": "On compounds of Ce, Yb and the actinides in our tests, it told rightly whether a magnet has a net moment or is an antiferromagnet in 29 of 41, and gave moments to 30 of 43 that have no magnetic order."}, "notes": ["The moments are spins alone, and a site's is that within a sphere whose radius is about 0.4 of its atom's shortest bond.", "The values with spin–orbit coupling rest on a further run, with no atom moved and the spins started along c. All the others leave it out. A small change in an actinide's spin doesn't show that the coupling matters little.", "A partly filled 5f shell has several states in r²SCAN, and a calculation can end in one that is up to 0.1 eV per atom above the lowest, with another gap and another ranking of the magnetic orders.", "The moments on plutonium are the spins alone, without the orbital moment, which opposes the spin and is usually as large or larger. The real moments on plutonium, and their order, may be quite different, or they may vanish. With five 5f electrons plutonium's real moment is about 1 μB at most, and with six it is zero, so a larger spin here doesn't mean a larger real moment.", "r²SCAN puts the filled 5f levels of plutonium too high and the empty ones too low, so the real gap may be much wider than r²SCAN's.", "The ground state's band edges weren't searched for again with spin–orbit coupling, so its gap with that may be too wide. The ground state's two gaps alone don't show whether spin–orbit coupling has inverted the bands.", "With spin–orbit coupling a gap in r²SCAN+rVV10 is usually too narrow, unless the bands are inverted, so it needn't be nearer the real one than the gap without."], "caution": "Some of these results are doubtful; see the notes after them.", "structure": {"cell": {"a": 18.636, "b": 4.358, "c": 8.414, "beta": 115.79}, "sites": [["Tl", "2a", 0, 0, 0], ["Tl", "4i", 0.2918, 0, 0.1857], ["Tl", "4i", 0.3511, 0, 0.7203], ["Pu", "2c", 0, 0, 0.5], ["Se", "4i", 0.1622, 0, 0.5352], ["Se", "4i", 0.4581, 0, 0.2399]], "relaxed_in": "r²SCAN+rVV10", "starting_structure": "a calculated one from the Alexandria database"}, "values": {"magnetic_order": "antiferromagnetic", "kind_of_order_is_decided_in_this_method": true, "net_moment_μB_per_formula_unit": 0.0, "site_moments_μB": {"Pu": [4.82, -4.82]}, "with_spin_orbit": {"sizes_of_spin_moments_μB": {"Pu": 4.63}}, "without_it_on_the_same_k_points": {"sizes_of_spin_moments_μB": {"Pu": 4.82}}, "list_of_orders": [{"order": "the ground state's order (spins opposed in all of the Pu–Pu pairs at 4.36 Å, all at 8.41 Å and half at 9.57 Å)", "energy_meV_per_magnetic_atom": -1.9}, {"order": "parallel spins", "energy_meV_per_magnetic_atom": 0}, {"order": "spins opposed in none of the Pu–Pu pairs at 4.36 Å, none at 8.41 Å and half at 9.57 Å", "energy_meV_per_magnetic_atom": 0.1}, {"order": "spins opposed in none of the Pu–Pu pairs at 4.36 Å, all at 8.41 Å and none at 9.57 Å", "energy_meV_per_magnetic_atom": 0.3}]}, "ground_state": {"method": "r²SCAN+rVV10", "program": "dft", "energy_above_hull_meV_per_atom": 16}, "notes_on_the_results": {"notes": ["By their coarse meshes of k-points, the list's energies can be several meV off.", "Spins are opposed in all of the Pu–Pu pairs at 4.36 Å. The spins form alternating (1 1 −1) layers, 3.9 Å apart.", "This is the lowest state found from 13 collinear starts. The list's distances and energies, per Pu, are from rougher runs with fewer k-points, on the structure relaxed from parallel spins. With the full k-points, and relaxed only where that promised a gain, this state lies 1.8 meV per Pu below parallel spins. Relaxing this order promised next to no gain, so its structure is the one to which the parallel start relaxed. The list leaves out further states, from +0.4 up."]}}